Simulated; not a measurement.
{"formula": "PtGe2", "space_group": "P-1", "property": "plasma frequency and Fermi velocity", "method": {"name": "r²SCAN", "program": "The DFT code and BoltzTraP2 26.3.1", "known_error": "In our tests on 28 metals, its plasma frequencies missed the measured ones by 13% in the median and were mostly too high, most of all in the magnets Fe and FeSn, at 1.7 and 2.6 times the measured."}, "notes": ["BoltzTraP2 interpolated the bands from 1010 irreducible k-points. The sums over the Fermi surface are at 300 K, without spin–orbit coupling. The plasma frequency is Drude's, unscreened. All electrons are taken to have one mean free path λ, which isn't calculated. Correlations that make electrons heavier are left out."], "caution": "The crystal's structure or ground state is in some doubt; see the notes after the results.", "values": {"plasma_frequency_eV": 4.41, "rms_fermi_velocity_1e5_m_per_s": 7.05, "resistivity_times_mean_free_path_1e-16_ohm_m2": 19.4, "lowest_plasma_frequency_eV": 3.15, "highest_plasma_frequency_eV": 5.59, "resistivity_times_mean_free_path_along_best_axis_1e-16_ohm_m2": 12.8, "resistivity_times_mean_free_path_along_worst_axis_1e-16_ohm_m2": 33.8}, "structure": {"cell": {"a": 4.044, "b": 4.571, "c": 6.516, "alpha": 86.32, "beta": 78.64, "gamma": 65.64}, "sites": [["Pt", "2i", 0.1274, 0.0909, 0.2877], ["Ge", "2i", 0.2249, 0.2865, 0.628], ["Ge", "2i", 0.3681, 0.7768, 0.9368]], "relaxed_in": "r²SCAN", "starting_structure": "a calculated one from the Alexandria database"}, "ground_state": {"method": "r²SCAN", "program": "dft", "energy_above_hull_meV_per_atom": 116, "magnetic_order": "none"}, "notes_on_the_results": {"notes": ["The plasma frequency is 5.59 eV at 16° from the normal to the bc plane, 4.16 at 15° from b and 3.15 at 5° from the normal to the ab plane, with a root mean square of 4.41. On their own k-mesh, these sums have 0.27 states per eV and atom at the Fermi level.", "The resistivity times λ is 12.8 × 10⁻¹⁶ Ω m² at 16° from the normal to the bc plane, 21.4 at 15° from b and 33.8 at 4° from the normal to the ab plane, with a harmonic mean of 19.4.", "The remaining notes are on the crystal's structure and ground state.", "Another structure of this formula, a measured one (COD 1539277) in space group Pnnm, lies 99 meV per atom below the crystal."]}, "run_times": {"this_property": ["r²SCAN single point with band energies, 3 runs (6 atoms, 450 k-points): from 6 s (bands at 320 k-points) to 18 s (bands at 1,010 k-points) on 16 vCPUs, summing to 38 s.", "BoltzTraP2, band interpolation and Boltzmann transport, 2 runs (6 atoms, 5 bands): 11 s (364 irreducible k-points) and 12 s (1,010 irreducible k-points) on 4 vCPUs (AMD EPYC).", "Together these used 12 vCPU-minutes."]}}